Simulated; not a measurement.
{"formula": "FeIr2Pd", "space_group": "R-3m", "property": "magnetic ground state among collinear orders", "method": {"name": "r²SCAN", "program": "dft", "known_error": "On metals of V to Ni other than oxides and halides in our tests, it told rightly whether a magnet has a net moment or is an antiferromagnet in 82 of 96, made strong magnets' net moments 14% too large on average, and gave moments to 13 of 22 that have no magnetic order. Its competing phases and elements may have used any of our builds. Put on one zero, their energies agreed within 0.13 meV per atom in nine of ten, but about one magnetic run in fifty ended in another state."}, "notes": ["The moments are spins alone, and a site's is that within a sphere whose radius is about 0.4 of its atom's shortest bond.", "The values with spin–orbit coupling rest on a further run, with no atom moved and the spins started along c. All the others leave it out.", "The polarisation is averaged over about 0.1 eV.", "Moments that are too large can reverse the polarisation's sign, as they do in iron.", "r²SCAN puts the magnetic metals Cr, Fe and Co too low in energy beside many of their compounds, so one that has been made can seem unstable, most of all where that element is among its competing phases.", "In our tests r²SCAN made most magnetic metals' net moments too large, a few by over half. A weak moment can be several times too large, and even a large one may not be real."], "caution": "Some of these results are doubtful; see the notes after them.", "structure": {"cell": {"a": 2.716, "c": 26.106}, "sites": [["Fe", "3a", 0, 0, 0], ["Ir", "6c", 0, 0, 0.2549], ["Pd", "3b", 0, 0, 0.5]], "relaxed_in": "r²SCAN", "starting_structure": "a calculated one from the Alexandria database"}, "values": {"magnetic_order": "ferromagnetic", "kind_of_order_is_decided_in_this_method": true, "net_moment_μB_per_formula_unit": 3.08, "magnetisation_T": 0.65, "site_moments_μB": {"Fe": 3.02, "Ir": 0.12, "Pd": -0.13}, "spin_polarisation_at_fermi_level_percent": 20, "with_spin_orbit": {"sizes_of_spin_moments_μB": {"Fe": 3.02}, "net_spin_moment_μB_per_formula_unit": 3.11}, "without_it_on_the_same_k_points": {"sizes_of_spin_moments_μB": {"Fe": 3.02}, "net_spin_moment_μB_per_formula_unit": 3.12}, "list_of_orders": [{"order": "parallel spins", "energy_meV_per_magnetic_atom": 0}, {"order": "spins opposed in none of the Fe–Fe pairs at 2.71 Å and half at 8.86 Å", "energy_meV_per_magnetic_atom": 7.5}, {"order": "spins opposed in 1/3 of the Fe–Fe pairs at 2.71 Å and 5/6 at 8.86 Å", "energy_meV_per_magnetic_atom": 12.3}, {"order": "spins opposed in 2/3 of the Fe–Fe pairs at 2.71 Å and 2/3 at 8.86 Å", "energy_meV_per_magnetic_atom": 17.0}]}, "ground_state": {"method": "r²SCAN", "program": "dft", "energy_above_hull_meV_per_atom": 114}, "notes_on_the_results": {"notes": ["By their coarse meshes of k-points, the list's energies can be several meV off.", "This is the lowest state found from eight collinear starts. The list's distances and energies, per Fe, are from rougher runs with fewer k-points, on the structure relaxed from parallel spins. With the two compared states relaxed and with the full k-points, the best other state of short period (spins opposed in 2/3 of the pairs at 2.71 Å and 2/3 at 8.86 Å) lies 6.9 meV per Fe higher. An order that turns over less often, as with two layers up and two down, or unevenly, as with one spin in four, lies closer to parallel spins, at +4.5 meV per Fe with the full k-points, but isn't counted as the best other state. The list leaves out further states, from +19.9 up."]}}